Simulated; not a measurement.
{"what": "Modifying a surface, as before an etch: added Cl, on bare NiSi(010), in the setting Pnma, whose b is the shortest axis", "coverage": "4 Cl atoms in the cell, which is 3.5 per nm², or 1 for each (1×1) cell of the unreconstructed face", "series": "The coverage changes, through 1, 4, 8, 12 and 16 in the cell.", "method": "Plane-wave PAW DFT in our DFT code, with a smooth cutoff centred on 570 eV, a shifted 3×3 mesh, a dipole correction, and Gaussian smearing of 0.2 eV, extrapolated to zero. Slabs and gases were relaxed in r²SCAN+rVV10. RPBE and rev-vdW-DF2 are single points on the r²SCAN+rVV10 structures and lattice, and of those only rev-vdW-DF2 has dispersion. The cell keeps the untreated lattice, so a modified layer can be strained. Energies have no zero-point, thermal or spin–orbit terms, and none is a barrier. Each slab's energy had a search for lower electronic states, spin-polarised ones included. Each gas is the lowest of a few shapes, in each functional's own lowest spin, which needn't be the measured ground state.", "starting_surface": "Ni₄₀Si₄₀, over 112.9 Å². The slab was cut from the bulk crystal, with 5 atomic layers. The lowest 2 are held at the bulk's places. This five-layer slab takes a (1×2) distortion of up to 0.5 Å, which is calculated and not a measured one, and an adsorbate can change it.", "search": "Basin hopping with short anneals, on the learned potentials PET-MAD-XS and PET-MAD-S (1.6), which have no spin, tried 6,383 structures, with the added atoms on the surface, in its bonds and beneath it. The lowest structures with other added elements were also tried here, first on a learned potential. The surface's own atoms could move, but none was added or lost. A structure didn't count if a molecule had come off, if two like added atoms had bonded, if one lay among the held atoms, or if it stood over 6 Å above the starting top. DFT calculated 16 of them and relaxed 2, with PET-MAD-S choosing the optimiser's steps. DFT ranked them without spin, apart from the few that had a search for lower states. The lowest in this cell needn't be the real surface's form, nor one that it can reach.", "known_errors": "This surface's values haven't been checked against measurements. On elemental metals, r²SCAN+rVV10 overbound 14 measured adatoms by a mean 12% of their bonds (0.41 eV), and RPBE erred by 5%. Against nine measured enthalpies of reactions among main-group gases, the bare electronic energies were off by a mean 2% (0.16 eV) in r²SCAN+rVV10, 8% in RPBE, 5% in rev-vdW-DF2 and 2% in HSE06. Against four of tungsten's fluorides, which also lack spin–orbit coupling, r²SCAN+rVV10 overbound by a mean 7% (0.9 eV). Removal energies haven't been checked against measurements, and aren't etch rates. They can jump by several eV between coverages, with how well the hole heals. Of about 1,600 whose remaining atoms another calculation also reached, a fifth were over 10% lower with the rest in its lowest known form. RPBE's removal energies can be far below the others'. In one test each on Si, TiN and HfO₂, relaxing the slabs in RPBE at its own volume raised them by 1, 5 and 19% (up to 0.65 eV), which closed under a fifth of that difference. A second search, twice as hard and from another seed, ended over 0.05 eV a cell above or below the first in 3 of 78 plain overlayers, and in 33 of 76 rebuilt layers. Those 33 differed by a median 3% of the mean reaction energy (0.04 eV), and four by over 10%. On the same structures and one k-point, VASP differed from our DFT code by a mean 0.7% in both 173 reaction energies (0.01 eV) and 100 removal energies (0.03 eV).", "lowest_structure_in_r²SCAN+rVV10": "The added atoms lie on the surface, and break none of its back bonds.", "reaction_energies_eV (negative is downhill)": [{"reaction": "1/2 Cl₂(g) → Cl(surface)", "mean_from_the_starting_surface": {"r²SCAN+rVV10": -2.48, "RPBE": -1.93, "rev-vdW-DF2": -2.23}, "methods_on_its_sign": "they agree", "mean_from_1_to_4_in_the_cell": {"r²SCAN+rVV10": -2.45, "RPBE": -1.88, "rev-vdW-DF2": -2.19}}, {"reaction": "Cl(g) → Cl(surface)", "mean_from_the_starting_surface": {"r²SCAN+rVV10": -3.79, "RPBE": -3.22, "rev-vdW-DF2": -3.64}, "methods_on_its_sign": "they agree"}, {"reaction": "HCl(g) → Cl(surface) + 1/2 H₂(g)", "mean_from_the_starting_surface": {"r²SCAN+rVV10": -1.52, "RPBE": -1.02, "rev-vdW-DF2": -1.37}, "methods_on_its_sign": "they agree"}], "taking_off_an_atom": {"about": "The energy to take one atom of the surface into the gas, alone or with ligands from within 5 Å. PET-MAD-S ranked up to 12 unlike atoms that have enough within that reach, mostly with only their own and the nearest others, and DFT relaxed what the easiest of those left behind. That had no further search, so each value is an upper bound on its reaction's energy in this cell. A lone atom was taken from a modified site. Bonds and moves are net changes, since a like atom can drop into the hole. Only these products were tried.", "from_this_surface": [{"leaves_as": "NiCl₂(g)", "its_unpaired_electrons_in_r²SCAN+rVV10": 2, "energy_eV": {"r²SCAN+rVV10": 4.88, "RPBE": 3.76, "rev-vdW-DF2": 4.96}, "methods_on_the_sign": "they agree", "bonds_cut": {"Ni–Si": 4, "Si–Cl": 2}, "its_ligands": "It had none of its 2 ligands, and took 2 from other atoms.", "atoms_tried": 2, "largest_move_of_the_rest_Å": 0.49}], "from_the_starting_surface": [{"leaves_as": "Ni(g)", "its_unpaired_electrons_in_r²SCAN+rVV10": 2, "energy_eV": {"r²SCAN+rVV10": 5.79, "RPBE": 5.2, "rev-vdW-DF2": 5.89}, "methods_on_the_sign": "they agree", "bonds_cut": {"Ni–Si": 4}, "atoms_tried": 3, "largest_move_of_the_rest_Å": 0.39, "with_the_rest_in_its_lowest_known_form": {"about": "Another calculation reached a lower structure of the remaining atoms, by taking NiO off the surface with added O (1 in the cell). Getting there from this one may take several hops, which weren't calculated.", "energy_eV": {"r²SCAN+rVV10": 5.63, "RPBE": 5.11, "rev-vdW-DF2": 5.75}}}]}, "the_modified_layer": {"about": "All in r²SCAN+rVV10, as means over each group. For the surface's own atoms, two numbers are the values before and after the modification. Bonds are judged by distance. A back bond joins two of the starting surface's atoms, other than H and terminal groups, and counts as broken once it's 25% longer or another atom has gone into it. ICOHP (more negative for a stronger covalent bond, and not a bond energy) and the bond order ICOBI come from our DFT code's own, still provisional projection, and compare only between bonds of the same elements. Bader's charges are left out where their basins are in doubt. Löwdin's depend on the projection, and show only trends.", "added_atoms": [{"atoms": "4 Cl, bonded to 1 Si", "height_over_those_Å": 2.01, "Bader_charge_e": -0.75, "Löwdin_charge_e": -0.19, "Cl–Si": {"length_Å": 2.069, "ICOHP_eV": -6.93, "ICOBI": 0.85}}], "lowest_and_highest_added_atom_over_the_starting_top_Å": [2.13, 2.13], "mean_distance_to_the_nearest_like_added_atom_Å": {"Cl": 3.37}, "the_surface's_atoms": [{"atoms": "4 Si, bonded to 1 Cl of the added atoms", "rise_Å": 0.12, "Bader_charge_e": [0.28, 0.9], "change_of_Löwdin_charge_e": 0.3, "back_bonds_an_atom": {"before": 5.0, "kept": 5.0}, "kept_back_bonds": {"to": "Ni, Si", "length_Å": [2.349, 2.394], "ICOHP_eV": [-2.53, -2.34], "ICOBI": [0.413, 0.361]}}], "broken_back_bonds_in_the_cell": 0}, "levels_eV": {"work_function_before_and_after": {"r²SCAN+rVV10": [4.78, 5.31], "RPBE": [4.55, 5.09], "rev-vdW-DF2": [4.87, 5.39]}, "its_change": {"r²SCAN+rVV10": 0.53, "RPBE": 0.54, "rev-vdW-DF2": 0.52}}, "other_structures": {"others_that_r²SCAN+rVV10_relaxed_to_within_0.01_to_0.2_eV_a_cell": 0}, "structure": {"about": "Relaxed in r²SCAN+rVV10, in Cartesian Å, and without its 32 deepest atoms.", "cell": [[10.179, 0.0, 0.0], [0.0, 11.095, 0.0], [0.0, 0.0, 26.0]], "added": ["Cl 7.07 2.49 10.75", "Cl 4.53 0.28 10.75", "Cl 9.62 0.28 10.75", "Cl 1.99 2.49 10.75"], "others": ["Si 1.59 2.77 8.74", "Si 6.68 2.77 8.74", "Si 9.22 0.00 8.74", "Si 4.13 11.09 8.74", "Ni 4.97 4.24 8.56", "Ni 10.06 4.24 8.56", "Ni 2.43 9.63 8.56", "Ni 7.51 9.63 8.56", "Si 1.72 7.40 8.50", "Si 4.26 6.47 8.50", "Si 6.81 7.40 8.50", "Si 9.35 6.47 8.50", "Ni 7.56 5.01 8.42", "Ni 2.47 5.01 8.42", "Ni 10.10 8.86 8.42", "Ni 5.01 8.86 8.42", "Ni 0.02 1.68 7.30", "Ni 5.11 1.68 7.30", "Ni 2.56 1.09 7.30", "Ni 7.65 1.09 7.30", "Si 3.47 3.28 7.21", "Si 8.56 3.28 7.21", "Si 0.92 10.59 7.21", "Si 6.01 10.59 7.21", "Si 0.87 5.17 6.86", "Si 5.96 5.17 6.86", "Si 3.42 8.70 6.86", "Si 8.51 8.70 6.86", "Ni 2.57 6.62 6.49", "Ni 5.11 7.25 6.49", "Ni 7.66 6.62 6.49", "Ni 0.02 7.25 6.49", "Si 1.63 2.16 5.45", "Si 6.71 2.16 5.45", "Si 4.17 0.61 5.45", "Si 9.26 0.61 5.45", "Ni 5.03 3.68 5.38", "Ni 2.48 10.19 5.38", "Ni 10.12 3.68 5.38", "Ni 7.57 10.19 5.38", "Ni 5.00 9.51 5.37", "Ni 2.46 4.36 5.37", "Ni 10.09 9.51 5.37", "Ni 7.55 4.36 5.37", "Si 4.17 5.79 5.15", "Si 1.62 8.08 5.15", "Si 6.71 8.08 5.15", "Si 9.26 5.79 5.15"]}, "run_times": ["r²SCAN+rVV10 relaxation of the starting surface in our DFT code, with other functionals' single points (80 atoms): 3,146 s on 16 vCPUs (Intel Xeon).", "r²SCAN+rVV10 relaxations of a gas in our DFT code, with other functionals' single points, 6 runs (1 to 3 atoms): 29 to 1,291 s each on 8 vCPUs (AMD EPYC).", "relaxations with the treatment undone, on the learned potential PET-MAD-S (1.6): 28 s on 32 vCPUs (AMD EPYC 9755).", "r²SCAN+rVV10 relaxations of the surfaces that products leave behind, in our DFT code, with other functionals' single points, 2 runs (79 to 81 atoms): 815 to 935 s each on 32 vCPUs (Intel Xeon).", "basin hopping on the learned potentials PET-MAD-XS and PET-MAD-S (1.6), 2 runs (84 atoms): 933 to 961 s each on 16 vCPUs (AMD EPYC, Intel Xeon).", "r²SCAN+rVV10 relaxations of a coverage's candidates in our DFT code, with other functionals' single points (84 atoms): 1,465 s on 32 vCPUs (AMD EPYC).", "relaxations with a learned potential, and not DFT (84 atoms): 1 s on one shared H100."]}